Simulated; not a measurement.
{"formula": "SrIn2P2", "space_group": "P6_3/mmc", "property": "point defect", "of": {"defect": "Ge on P's site"}, "method": {"name": "HSE06 supercell at one k-point, with the atoms held where r²SCAN+rVV10 left them after a search in PBEsol, and corrected for its size", "program": "VASP 6.6.1, with our DFT code for the band gap and the permittivities, and pydefect 0.10.1 for the correction", "known_error": "Only two deep acceptors' levels were checked, which were 0.06 and 0.13 eV deeper than measured."}, "notes": ["Charges from +1 to −1 were calculated, in a supercell of 70 atoms whose images lie 10.9 Å apart. There, at one mean-value k-point, away from Γ, VASP relaxed seven defect structures with PBEsol, and then, with r²SCAN+rVV10, the best at each charge that the defect held. A relaxation stops, often at its first step in the second functional, once it is predicted to gain under 4 meV more in the first or 8 meV in the second, and that gain is counted. One that runs out of steps may have up to 50 meV left. The size correction (after Kumagai and Oba) uses a static permittivity of 14.6 to 17.9 by axis.", "Only the nearest neighbours are listed, so longer bonds may be left out.", "A shallow level's depth isn't the hybrid's own, since the model takes its mass and permittivity from the study in r²SCAN."], "caution": "The crystal's structure or ground state is in some doubt; see the notes after the results.", "structure": {"cell": {"a": 4.105, "c": 17.855}, "sites": [["Sr", "2a", 0, 0, 0], ["In", "4f", "1/3", "2/3", 0.1722], ["P", "4f", "1/3", "2/3", 0.6087]], "relaxed_in": "r²SCAN+rVV10", "starting_structure": "a measured one from the Crystallography Open Database"}, "values": {"host_band_gap_eV": 1.02, "stable_charges": [0, -1], "transition_levels": [{"charges": "0/-1", "above_valence_band_eV": 0.01, "below_conduction_band_eV": 1.01, "kind": "shallow acceptor"}]}, "ground_state": {"method": "r²SCAN+rVV10", "program": "our DFT code", "energy_above_hull_meV_per_atom": 0, "magnetic_order": "none"}, "notes_on_the_results": {"notes": ["VASP then ran HSE06 on two of the defect's structures and on the perfect cell, with the atoms held. Those are the states that were stable in r²SCAN or might become so, and the hybrid hasn't tested any other charge. The valence-band top is the perfect cell's highest level, moved by r²SCAN's step from its k-point to the true top, and the gap of 1.0 eV is HSE06's by our DFT code.", "As the Fermi level rises through the gap, the defect's charge goes from 0 to −1. (0/−1) is shallow: no deeper state of its hole was found, and a hydrogen-like model with a calculated band mass of 0.2 free-electron masses binds it by roughly 0.011 eV. No positive state was found to be stable in the gap.", "Counting from the valence-band top, the study from r²SCAN+rVV10's energies, in the same gap, has (0/−1) shallow, about 0.011 eV from the valence-band top by a hydrogen-like model.", "At a charge of −1, it has 3 In at 2.63 Å and 3 Sr at 3.04 Å, where P had 3 In at 2.63 Å and 3 Sr at 3.06 Å.", "The remaining notes are on the crystal's structure and ground state.", "Learned potentials relaxed some other structures of this formula and put them higher, and DFT didn't calculate them, so one may still be lower.", "At its size, the gap in r²SCAN+rVV10 is typically 20 to 40% too narrow, by our tests, and can be under half the real one."]}, "run_times": {"this_property": ["Our DFT code, r²SCAN single point, 2 runs (10 atoms): 7 s (72 k-points) and 9 s (243 k-points) on 4 vCPUs (AMD EPYC).", "Our DFT code, r²SCAN single point with band energies, 3 runs (10 atoms): from 9 s (128 k-points, bands at 13 k-points) to 19 s (128 k-points, bands at 66 k-points) on 4 vCPUs (AMD EPYC), summing to 38 s.", "Our DFT code, HSE06 single point with band energies (10 atoms, 98 k-points, bands at 1 k-point): 42 s on 16 vCPUs (AMD EPYC).", "Our DFT code, r²SCAN DFPT Γ-point phonons, permittivity and Born charges with their ground state (10 atoms, 128 k-points, further k-points of its own for the field's response): 60 s on 16 vCPUs (AMD EPYC).", "pydefect, finite-size charge corrections, 7 runs: 2 to 3 s each on 4 vCPUs, summing to 15 s.", "Its runs, timed or not, include those on the perfect crystal, and the semilocal search for the defect's structures."]}}